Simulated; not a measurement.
{"formula": "CePdSn", "space_group": "Pnma", "property": "phonon-limited electrical resistivity", "method": {"name": "An attempt at harmonic phonons and their coupling to each spin's electrons by linear response in PBEsol, without spin–orbit coupling", "program": "dft", "known_error": "It leaves out magnons and disorder of the spins, and in our tests it gave 0.24 to 0.79 times the measured resistivities of seven magnets that are ordered at 300 K, and Fe's current a polarisation of 21%, against 77% measured in a film (arXiv:2412.20531), but no crystal in those tests has f electrons among its bands."}, "notes": ["It's in PBEsol since we don't run r²SCAN's linear response on magnets.", "The remaining notes are on the crystal's structure and ground state.", "r²SCAN leaves the 4f electron of trivalent Ce at the Fermi level, which can make an insulator a metal. A partly filled 4f shell has several states in r²SCAN, and a calculation can end in one that is up to 0.1 eV per atom above the lowest.", "r²SCAN can give a metal moments that are too large, or that the real one lacks, and can choose the wrong order."], "caution": "Some of these results are doubtful; see the notes after them.", "values": {"resistivity_300K_microohm_cm": null}, "structure": {"cell": {"a": 7.559, "b": 4.736, "c": 7.964}, "sites": [["Ce", "4c", -0.0135, 0.25, 0.204], ["Pd", "4c", 0.2037, 0.25, 0.5831], ["Sn", "4c", 0.3129, 0.25, 0.9123]], "relaxed_in": "r²SCAN", "starting_structure": "a measured one from the Crystallography Open Database"}, "measured": ["The measured Néel temperature is 7.5 K, by magnetic susceptibility and electrical resistivity (Adroja et al., Solid State Communications, 1988)."], "ground_state": {"method": "r²SCAN", "program": "dft", "energy_above_hull_meV_per_atom": 0, "magnetic_order": "antiferromagnetic"}, "notes_on_the_results": {"notes": ["No value is given. PBEsol loses or turns 50% of its moments, so the response would be of another state than the ground state's. Either state may be the real one. PBEsol treats the f electrons of Ce as ordinary band electrons, which is wrong where they are nearly localised.", "Its moments change by 35% with the smearing and k-points of the linear response, so they are too fragile for it.", "The run wasn't on the structure given, but on the one to which it relaxes again in PBEsol."]}, "run_times": {"this_property": ["PBEsol single point (24 atoms, 3×3×3 k-mesh, spin-polarised): 68 s on 4 vCPUs (Intel Xeon).", "PBEsol single point (24 atoms, 160 k-points, spin-polarised): 60 s on 16 vCPUs (Intel Xeon).", "PBEsol relaxation (24 atoms, 72 k-points, spin-polarised, 6 steps): 72 s on 16 vCPUs (Intel Xeon).", "PBEsol DFPT electron–phonon coupling with its ground state and Boltzmann resistivity, out of memory (24 atoms, 108 k-points, 4-point q-mesh, spin-polarised): 16 h on 60 vCPUs (AMD EPYC).", "Together these used 947 vCPU-hours."]}}